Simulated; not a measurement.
{"formula": "CoSbS3", "space_group": "Pnma", "property": "relaxed structure and formation energy", "method": {"name": "r²SCAN", "program": "dft", "known_error": "On compounds other than oxides and halides in our tests, it missed measured formation enthalpies by 0.06 eV per atom and volumes by 1.6% on average. Its competing phases and elements may have used any of our builds. Put on one zero, their energies agreed within 0.13 meV per atom in nine of ten, but about one magnetic run in fifty ended in another state."}, "notes": ["A learned potential took the relaxation's first steps, and DFT finished it. No distortion of lower symmetry was looked for, except any that an order of spins or orbitals brings, so the crystal may be unstable against one.", "The values with spin–orbit coupling rest on a further run, with no atom moved. All the others leave it out.", "The hull is built from a list of measured and predicted phases of these elements, in the same method. Most of those were relaxed by a learned potential and then loosely by DFT, which in a few left the potential's cell as it was.", "In our tests the cohesive energies of 22 transition metals missed by 0.4 eV per atom on average, and a compound carries its elements' errors in proportion.", "A label such as S1 counts that element's sites, in the structure's order.", "Our list of phases has no other structure of this formula, so none was compared."], "caution": "Some of these results are doubtful; see the notes after them.", "values": {"formation_energy_eV_per_atom": -0.374, "energy_above_hull_meV_per_atom": 36, "cohesive_energy_eV_per_atom": 3.6, "band_gap_eV": 0.47, "gap_is_direct": false, "least_direct_gap_eV": 0.92, "density_g_per_cm3": 4.87, "volume_Å3_per_atom": 18.87, "magnetic_order": "none", "formation_energy_with_spin_orbit_eV_per_atom": -0.37, "band_gap_with_spin_orbit_eV": 0.46, "least_direct_gap_with_spin_orbit_eV": 0.91, "dimensions_of_bonding": 3, "is_polar": false, "nearest_neighbours_Å": {"Co–S": 2.24, "Sb–S": 2.51}, "neighbours": {"Co": "6 S at 2.24 to 2.33 Å [CoS₆ octahedron, angles 80 to 101°]", "Sb": "6 S (3 at 2.51 to 2.58 and 3 at 2.99 to 3.16 Å) [2 more S at 3.50 Å]", "S1": "2 Co at 2.33 Å (99° apart) and 3 Sb (1 at 2.58 and 2 at 3.16 Å)", "S2": "1 Co at 2.28 Å and 2 Sb at 2.51 Å", "S3": "3 Co (1 at 2.24 and 2 at 2.30 Å) and 1 Sb at 2.99 Å"}, "shortest_distances_of_other_pairs_Å": {"Co–Co": 3.4, "Sb–Sb": 3.54, "Co–Sb": 3.6}, "lowest_mixture_of_other_formulas": [{"formula": "Sb2S3", "space_group": "Pnma", "share_of_atoms": 0.5, "formation_energy_eV_per_atom": -0.304, "structure_is_from": "the Materials Project"}, {"formula": "Co3S4", "space_group": "Fd-3m", "share_of_atoms": 0.35, "formation_energy_eV_per_atom": -0.541, "structure_is_from": "the Materials Project"}, {"formula": "CoS2", "space_group": "Pa-3", "share_of_atoms": 0.15, "formation_energy_eV_per_atom": -0.46, "structure_is_from": "the Materials Project"}], "energy_above_that_mixture_meV_per_atom": 36}, "structure": {"cell": {"a": 8.502, "b": 3.537, "c": 12.551}, "sites": [["Co", "4c", 0.1565, 0.25, 0.0463], ["Sb", "4c", 0.0191, 0.25, 0.6653], ["S", "4c", 0.1831, 0.25, 0.4925], ["S", "4c", 0.2813, 0.25, 0.2067], ["S", "4c", 0.4991, 0.25, 0.5969]], "relaxed_in": "r²SCAN", "before_relaxation": {"source": "a calculated one from the Alexandria database", "space_group": "Pnma", "cell": {"a": 8.472, "b": 3.559, "c": 12.512}, "sites": [["Co", "4c", 0.1589, 0.25, 0.0451], ["Sb", "4c", 0.0085, 0.25, 0.6657], ["S", "4c", 0.182, 0.25, 0.4922], ["S", "4c", 0.2851, 0.25, 0.205], ["S", "4c", 0.4957, 0.25, 0.5955]]}}, "notes_on_the_results": {"notes": ["With a gap as narrow as this crystal's, r²SCAN can put the wrong valley lowest, as it does in Ge.", "Through its 6 S, Co shares edges with 4 Co and 3 Sb, and corners with 5 Sb. Through its 6 S, Sb shares edges with 3 Co and 4 Sb, and corners with 5 Co.", "The formation energy is relative to ferromagnetic fcc Co (lower in r²SCAN than its usual form), rhombohedral Sb and orthorhombic S₈.", "No lower state came from starting with parallel or opposed spins.", "The band gap is indirect, from Γ to the zone-boundary point k = (0, 0.5, 0.5). The least direct gap lies at a point near k = (0, 0, 0.22). Here k is in the reciprocal axes of the conventional cell.", "In r²SCAN, a gap as narrow as this crystal's is often half the real one, or less."]}, "run_times": {"relaxation_and_ground_state": ["The learned potential PET-OMat, first guess at the structure, which DFT may not use (20 atoms): 10 s on 4 vCPUs (AMD EPYC).", "r²SCAN single point, 4 runs (20 atoms): from 14 s (36 k-points, light settings) to 28 s (32 k-points, spin-polarised) on 4 vCPUs (AMD EPYC), summing to 84 s.", "r²SCAN single point, 6 runs: from 12 s (20 atoms, 128 k-points) to 26 s (20 atoms, 72 k-points, spin-polarised, light settings) on 16 vCPUs (AMD EPYC), summing to 2.0 min.", "r²SCAN relaxation, 2 runs (20 atoms): 12 s (165 k-points, 2 steps) and 19 s (48 k-points, 9 steps) on 16 vCPUs (AMD EPYC).", "r²SCAN single point with band energies, 2 runs (20 atoms, 60 k-points): 10 s (bands at 25 k-points) and 24 s (bands at 103 k-points) on 16 vCPUs (AMD EPYC).", "r²SCAN+SOC single point with band energies (20 atoms, 36 k-points, bands at 14 k-points): 23 s on 16 vCPUs (AMD EPYC).", "Together these used 62 vCPU-minutes."]}}